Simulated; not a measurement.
{"formula": "NaBePO4", "space_group": "P2_1/c", "property": "the electronic and static permittivities, Born charges and optical vibrations at Γ", "method": {"name": "the dielectric response, starting from the crystal as relaxed in r²SCANh", "program": "our DFT code", "run_in": "r²SCANh", "as_run": ["Our DFT code calculated the response to a field and the vibrations at Γ by perturbation theory in r²SCANh, for the relaxed crystal. The force constants come from a coarser k-mesh than usual, and are corrected by the change that r²SCAN shows between the two."], "by_quantity": ["birefringence: r²SCANh, of the electrons alone, at long wavelengths; in size", "refractive index: r²SCANh, of the electrons alone, at long wavelengths"], "in_general": "Perturbation theory gives the electronic permittivity and, except in most magnets, the Born charges. Where it can't take the ground state's functional, another stands in. Harmonic vibrations give the ions' part. Against measurements, r²SCAN's electronic permittivity was typically 5% off (HSE06's 2%), at worst 31% high or 66% low, and the top frequency 3%. Across 120 crystals, r²SCAN's static permittivity was typically 4% off below 20, and 21% above. Our DFT code gives the electrons' response and force constants. A repeat uses VASP. Our own scripts take slopes where runs give only forces or Berry phases, impose symmetry and sum rules, find the modes, and apply Gonze and Lee's formulas."}, "notes": ["Our DFT code calculated the response to a field and the vibrations at Γ by perturbation theory in r²SCANh, for the relaxed crystal. The force constants come from a coarser k-mesh than usual, and are corrected by the change that r²SCAN shows between the two."], "values": {"electronic_permittivity": 2.39, "static_permittivity": 6.3, "refractive_index": 1.547, "birefringence": 0.01, "lowest_optical_vibration_at_Γ_in_cm⁻¹": 69, "highest_vibration_at_Γ_without_the_longitudinal_shift_in_cm⁻¹": 1191, "highest_vibration_at_Γ_with_the_longitudinal_shift_in_cm⁻¹": 1205}, "structure": {"cell": {"a": 8.1, "b": 7.771, "c": 16.28, "beta": 119.78}, "sites": [["Na", "4e", 0.0033, 0.0025, 0.2496], ["Na", "4e", 0.2979, 0.0352, 0.0686], ["Na", "4e", 0.3564, 0.0312, 0.5886], ["Be", "4e", 0.0182, 0.1675, 0.4195], ["Be", "4e", 0.3193, 0.1669, 0.2404], ["Be", "4e", 0.3421, 0.667, 0.4091], ["P", "4e", 0.0261, 0.7105, 0.9188], ["P", "4e", 0.317, 0.7154, 0.737], ["P", "4e", 0.3402, 0.2123, 0.9085], ["O", "4e", 0.0709, 0.2475, 0.5225], ["O", "4e", 0.1037, 0.5266, 0.9362], ["O", "4e", 0.1184, 0.232, 0.6865], ["O", "4e", 0.1273, 0.2242, 0.8758], ["O", "4e", 0.1929, 0.665, 0.448], ["O", "4e", 0.209, 0.6623, 0.153], ["O", "4e", 0.248, 0.7348, 0.8089], ["O", "4e", 0.2753, 0.5302, 0.6999], ["O", "4e", 0.3848, 0.0296, 0.8903], ["O", "4e", 0.3925, 0.1618, 0.3526], ["O", "4e", 0.4548, 0.2462, 0.5148], ["O", "4e", 0.469, 0.2486, 0.2128]], "relaxed_in": "r²SCANh", "starting_structure": "a measured one from the Crystallography Open Database"}, "notes_on_the_results": {"notes": ["Electronic permittivity ε∞, with the ions held: 2.38 along b, and from 2.40 to 2.41 in the plane of a and c, with a mean of 2.39. Well below the gap and above the vibrations, the mean gives a refractive index of 1.547, and the birefringence is 0.010.", "Born charges in e, as means over directions, with their range over an element's sites: Na +1.10 to +1.14, Be +1.96 to +2.00, P +3.43 to +3.46, O −1.67 to −1.61.", "Static permittivity, with the ions free and the cell held: 6.31 along b, and from 6.22 to 6.50 in the plane of a and c, with a mean of 6.34. Of the 3.95 that the ions add to the mean, 0.26 comes from the vibration at 132 cm⁻¹ (kinetic energy 85% Na and 11% O). The lowest vibration that adds 0.1 or more is at 79 cm⁻¹ (76% O and 12% P), and adds 0.10. The polar vibrations' mean frequency, weighted by what each adds and taken over inverse squares, is 180 cm⁻¹.", "Optical vibrations at Γ, without the longitudinal shift, run from 69 to 1191 cm⁻¹, and number 249. The lowest one's kinetic energy is 67% O, 18% P and 10% Na, and the highest one's 60% O and 38% P. With the field that a long polar wave brings, the highest frequency in any direction is 1205 cm⁻¹."]}, "run_times": {"this_calculation": ["Our DFT code, r²SCANh DFPT Γ-point phonons with their ground state (84 atoms, 4 k-points): 3.5 h on 32 vCPUs (AMD EPYC).", "Our DFT code, r²SCAN DFPT Γ-point phonons with their ground state, 2 runs (84 atoms): 6.7 min (4 k-points) and 13 min (12 k-points) on 16 vCPUs (Intel Xeon).", "Our DFT code, r²SCANh single point (84 atoms, 4 k-points): 56 s on 16 vCPUs (Intel Xeon).", "Our DFT code, r²SCANh DFPT permittivity and Born charges with their ground state (84 atoms, 4 k-points): 10 min on 32 vCPUs (AMD EPYC).", "Together these used 123 vCPU-hours."]}}